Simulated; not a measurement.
{"formula": "Cu2MnSnS4", "space_group": "I-42m", "property": "dielectric response", "method": {"name": "r²SCAN finite displacements for the vibrations and the Born charges, by forces and Berry phases, and PBEsol+U (U = 3.9 eV on Mn) perturbation theory for the electronic permittivity, at 0 K, in its magnetic order and averaged over that order's domains", "program": "dft", "known_error": "In our tests on magnetic insulators, nearly all with a U, PBEsol's electronic permittivity on its own structures was typically 17% above the measured one (17 crystals, whose mean errors ran from 5 to 40%), and in CrN, where it stood in as it does here, both permittivities were about 35% above those of one measured film."}, "notes": ["The values leave out spin–orbit coupling.", "The remaining notes are on the crystal's structure and ground state.", "r²SCAN can choose the wrong magnetic order, or give one to a crystal that really has none."], "caution": "Some of these results are doubtful; see the notes after them.", "values": {"static_permittivity": null, "electronic_permittivity": null, "ionic_permittivity": null, "refractive_index": null, "principal_refractive_indices": null, "birefringence": null, "reflectance_below_the_gap": null, "electronic_polarisability_Å3_per_formula_unit": null, "static_permittivity_tensor": null, "electronic_permittivity_tensor": null, "born_charges_e": null, "infrared_active_frequencies_cm-1": null, "permittivity_that_each_adds": null, "other_optical_frequencies_cm-1": null, "highest_polar_longitudinal_frequency_cm-1": null}, "structure": {"cell": {"a": 5.485, "c": 10.806}, "sites": [["Cu", "4d", 0, 0.5, 0.25], ["Mn", "2a", 0, 0, 0], ["Sn", "2b", 0, 0, 0.5], ["S", "8i", 0.2482, 0.2482, 0.1349]], "relaxed_in": "r²SCAN", "starting_structure": "a calculated one from the Materials Project"}, "ground_state": {"method": "r²SCAN", "program": "dft", "energy_above_hull_meV_per_atom": 8, "magnetic_order": "antiferromagnetic"}, "notes_on_the_results": {"notes": ["Perturbation theory here doesn't take r²SCAN with spin, so the electronic permittivity is PBEsol+U's, on the same structure. HSE06 gave no electronic permittivity. The response to a field didn't converge with the k-points of our usual mesh, and no finer one was run. So PBEsol stood in for HSE06, with a U of 3.9 eV on Mn. In our tests PBEsol+U's value was 8 to 34% above HSE06's in seven magnets, and 81% in one with a narrow gap, so it doesn't compare well with another crystal's in HSE06.", "The numbers that follow are only as calculated, and are too unsure to count as results. In PBEsol+U the least direct gap is only 0.24 eV, under our limit of 0.3 eV, below which the response to a field may not be converged. The response to a field didn't converge with the k-points. The DFT code puts the error of ε∞ at 0.85.", "Electronic permittivity ε∞, with the ions held: 10.79 in the plane of a and b and 11.55 along c, with a mean of 11.04. Well below the gap and above the vibrations, the mean gives a refractive index of 3.323, and the birefringence is 0.114, with the higher index for a field along c.", "Born charges in e, as means over directions: Cu +0.77, Mn +1.99 (principal values +1.65, +2.16 and +2.16), Sn +3.19, S −1.68 (principal values −2.46, −1.53 and −1.05).", "Static permittivity, with the ions free and the cell held: 13.5 in the plane of a and b and 13.2 along c, with a mean of 13.4. Of the 2.36 that the ions add to the mean permittivity, 0.84 comes from the vibration at 234 cm⁻¹ (kinetic energy 73% S and 22% Cu), 0.45 from that at 289 cm⁻¹ (75% S and 23% Mn) and 0.44 from that at 288 cm⁻¹ (60% S, 28% Mn and 11% Sn). The polar vibrations' mean frequency, weighted by what each adds and taken over inverse squares, is 264 cm⁻¹. That leaves out those under 145 cm⁻¹, which together add only 0.09.", "Optical vibrations at Γ, without the longitudinal shift, in cm⁻¹: 72* (×2), 76, 97* (×2), 97*, 145*, 161* (×2), 234* (×2), 274, 279, 286, 288*, 289* (×2), 311, 330* (×2), 341*. Those marked * are infrared-active. The lowest optical vibration's kinetic energy is 47% Cu, 18% Mn, 18% S and 17% Sn, and the highest one's 84% S and 13% Sn. With the field that a long polar wave brings, the highest frequency in any direction is 345 cm⁻¹.", "A comparison in PBEsol, with a U of 3.9 eV on Mn, on the crystal relaxed again, gave no result. In PBEsol+U the least direct gap is only 0.23 eV, under our limit of 0.3 eV, below which the response to a field may not be converged. That relaxation, and any run in PBEsol with phonons or Berry phases, count in this record's times, but not in its values.", "The remaining notes are on the crystal's structure and ground state.", "Without a U, the gap in r²SCAN of a compound with moments on an open d shell can be several times too narrow."]}, "run_times": {"this_property": ["r²SCAN finite-difference Γ-point phonons with their ground state (16 atoms, 120 k-points, spin-polarised): 27 min on 16 vCPUs (AMD EPYC).", "r²SCAN single point with Berry-phase polarisation, 25 runs (16 atoms, 7×7×7 k-mesh, spin-polarised): 4.5 to 8.6 min each on 16 vCPUs (AMD EPYC), summing to 3.0 h.", "HSE06 single point (16 atoms, 30 k-points, spin-polarised): 55 s on 16 vCPUs (AMD EPYC).", "HSE06 DFPT permittivity and Born charges with their ground state (16 atoms, 30 k-points, spin-polarised): 30 min on 32 vCPUs (AMD EPYC).", "PBEsol+U single point, 6 runs (16 atoms, spin-polarised): from 9 s (30 k-points) to 12 s (25 k-points, light settings) on 4 vCPUs (AMD EPYC), summing to 61 s.", "PBEsol+U single point, 3 runs (16 atoms, spin-polarised): from 11 s (120 k-points) to 17 s (160 k-points) on 16 vCPUs (AMD EPYC), summing to 42 s.", "PBEsol+U search for the lowest filling of the orbitals, 3 runs (16 atoms, spin-polarised, light settings): from 11 s to 17 s (both of those: 15 k-points) on 4 vCPUs (AMD EPYC), summing to 44 s.", "PBEsol+U single point with band energies, 6 runs (16 atoms, 120 k-points, spin-polarised): from 8 s (bands at 5 k-points) to 46 s (bands at 141 k-points) on 16 vCPUs (AMD EPYC), summing to 2.2 min.", "PBEsol+U DFPT permittivity and Born charges with their ground state, 2 runs (16 atoms, spin-polarised): 20 min (120 k-points, 672-point k-mesh for the field's response in a reduced basis) and 2.1 h (480 k-points) on 32 vCPUs (Intel Xeon).", "PBEsol+U relaxation (16 atoms, 64 k-points, spin-polarised, 5 steps): 17 s on 16 vCPUs (AMD EPYC).", "Together these used 149 vCPU-hours."]}}